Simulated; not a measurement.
{"formula": "Ti2TeS2", "space_group": "P2_1/m", "property": "magnetic ordering temperature, exchange couplings and magnons", "method": {"name": "r²SCAN linear response, with a classical Monte Carlo", "program": "The DFT code and UppASD 6.0.2"}, "notes": ["The spins are turned slightly, with all the electrons free to relax, and the energy is mapped on E = −Σ J e·e over pairs of unit vectors, so a positive J favours parallel spins.", "The model leaves out anisotropy, which can hold a collinear order against a small gain.", "The Curie–Weiss temperature is much rougher than an ordering temperature, and can have the wrong sign where couplings compete.", "A coupling's neighbours are the number of such pairs that an atom of its first site has, on average.", "An element's sites are numbered as they come in the structure.", "The values leave out spin–orbit coupling.", "The remaining notes are on the crystal's structure and ground state.", "Without a U, r²SCAN can turn an insulating sulfide or selenide with moments into a metal, as r²SCAN did GaV₄S₈ in our tests, though most such metals had no gap in HSE06 either.", "r²SCAN can give a metal moments that are too large, or that the real one lacks, and can choose the wrong order."], "caution": "Some of these results are doubtful; see the notes after them.", "values": {"curie_temperature_K": null, "mean_field_temperature_K": null, "curie_weiss_temperature_K": 332, "model_keeps_the_order": false, "magnon_bandwidth_meV": null, "mean_spins_with_what_they_induce_μB": {"Ti1": 0.66, "Ti2": 0.91}, "chief_couplings": [{"pair": "Ti2–Ti2", "distance_Å": 3.09, "neighbours": 2, "spins": "parallel", "J_meV": 61.1}, {"pair": "Ti2–Ti2", "distance_Å": 3.67, "neighbours": 2, "spins": "parallel", "J_meV": -10.3}, {"pair": "Ti2–Ti2", "distance_Å": 4.5, "neighbours": 2, "spins": "parallel", "J_meV": 3.7}, {"pair": "Ti1–Ti1", "distance_Å": 3.21, "neighbours": 2, "spins": "parallel", "J_meV": 43.3}, {"pair": "Ti1–Ti1", "distance_Å": 3.67, "neighbours": 2, "spins": "parallel", "J_meV": 1.7}, {"pair": "Ti1–Ti2", "distance_Å": 3.33, "neighbours": 1, "spins": "opposed", "J_meV": -5.3}, {"pair": "Ti1–Ti2", "distance_Å": 4.96, "neighbours": 2, "spins": "opposed", "J_meV": 2.7}, {"pair": "Ti1–Ti2", "distance_Å": 6.62, "neighbours": 1, "spins": "opposed", "J_meV": -3.4}]}, "structure": {"cell": {"a": 6.581, "b": 3.672, "c": 9.475, "beta": 108.64}, "sites": [["Ti", "2e", 0.1302, 0.25, 0.1382], ["Ti", "2e", 0.3159, 0.25, 0.5093], ["Te", "2e", -0.0044, 0.25, 0.6681], ["S", "2e", 0.5015, 0.25, 0.3303], ["S", "2e", 0.7624, 0.25, 0.9806]], "relaxed_in": "r²SCAN", "starting_structure": "a calculated one from the Open Quantum Materials Database"}, "ground_state": {"method": "r²SCAN", "program": "dft", "energy_above_hull_meV_per_atom": 53, "magnetic_order": "ferrimagnetic", "kind_of_order_is_decided_in_this_method": false}, "notes_on_the_results": {"notes": ["In this calculation it is a metal.", "All of one atom's couplings add up to: Ti1 +88.5, Ti2 +94.8 meV. In such a sum each counts as positive where it favours this order. The model fades them out between 12 and 24 Å, and each sum is of the faded ones, though the chief couplings are given whole. In the model, parallel spins lie 3.4 meV per spin above this order, with the structure held.", "Cooled in UppASD, the model ends in a spiral or canted state, 5.0 meV per spin below this order. That gain is 9.8% of the cooled state's energy. In that state the Ti2–Ti2 pairs at 3.09 Å that are parallel in this order have a mean cosine of +0.78, and the Ti2–Ti2 pairs at 3.67 Å that are parallel in this order have a mean cosine of +0.22.", "In a classical Monte Carlo (UppASD) the cooled state orders at 117 K, against 442 K in mean field. Since that state isn't the collinear order that was calculated, neither of its temperatures is given as a value. Couplings from small turns may not hold so far from the calculated order, so they suggest only that turning some spins would lower it. Moments this small change their size as they turn, which the model leaves out, so the temperatures may be wrong by a factor of two or more. In a ferrimagnet the Curie–Weiss temperature describes only the susceptibility far above the transition, and says little about the transition itself.", "The response is on a k-mesh of 432 points, with a smearing of 0.1 eV.", "A metal's distant couplings converge slowly. In our test on 142 metals of up to 16 atoms, by the force theorem, a k-mesh 1.5 times as fine, with the couplings faded out by 36 Å, changed the mean-field temperature by a median 1%. It changed those stiffnesses and magnon speeds that we would give as values by a median 3%, and one in ten by over 14%, and it reversed the order's stability against small turns in 9 of the metals.", "The remaining notes are on the crystal's structure and ground state.", "The magnetic order is undecided, since the lowest states are too close to rank with confidence."]}, "run_times": {"this_property": ["r²SCAN single point (10 atoms, 84 k-points, spin-polarised, light settings): 8 s on 4 vCPUs (AMD EPYC).", "r²SCAN single point with exchange couplings (10 atoms, 432 k-points, spin-polarised): 6.1 min on 16 vCPUs (Intel Xeon).", "UppASD, classical Heisenberg Monte Carlo temperature scan with the model's ground state (4 spins and 2,126 couplings per cell, supercells of some thousands of spins): 12 min on 2 vCPUs (AMD EPYC).", "Together these used 2.0 vCPU-hours."]}}